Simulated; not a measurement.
{"material": "amorphous Ti₀.₈Nb₀.₂O₂.₁ on SiGe₃", "family": "amorphous insulators on silicon, germanium and other cubic channels", "design": {"channel": "SiGe3", "host": "Ti", "guest": "Nb", "share": 0.2, "nitrogen": 0}, "what": "band alignment of amorphous Ti₀.₈Nb₀.₂O₂.₁ and SiGe₃(001), as the mean of 10 stacks", "method": "A stack is periodic, with two abrupt interfaces on SiGe₃(001), and has no native oxide, interlayer, hydrogen or fixed charge. The insulator has just enough extra anions to take the electrons of the faces' cut bonds. The channel is an unstrained, ordered cell of eight atoms, and not a random alloy. The insulator was melted and quenched between the faces by the learned potential PET-MAD, with every mass set to 25 u, under restraints that keep the channel whole, its back bonds free of anions, the anions apart and the film unpolarised. Then r²SCAN relaxed it for up to about eight steps at one k-point, with the channel's inner planes held, and lined up the two sides by the potentials at their atoms. The insulator's edges are medians over 6 cells of the glass alone, which PET-MAD quenched and r²SCAN relaxed. They are from PBE0 with 1/ε∞ of exact exchange, in one snapshot of PET-MAD's zero-point and 300 K vibrations. The channel's edges are HSE06's at r²SCAN's lattice, with the valence edge raised as spin–orbit coupling raises r²SCAN's. The code is our DFT code, but for the channel's lattice and spin–orbit shift and the glass's ε∞, which are VASP's. The optical permittivity is from r²SCAN in VASP.", "check_against_measurements": {"summary": "This method failed its check, against internal photoemission from one group on 12 channels and photoemission from seven groups on silicon. Between channels, a change in the insulator's conduction edge over the channel's valence edge was 0.68 eV off (root mean square), where 0.5 was allowed and predicting no change gives 0.70. A change of insulator was 0.69 eV off for electrons, against 0.64, and 0.87 for holes, against 0.92. Without silica, both were about twice as far off as predicting no change. Against internal photoemission, the conduction edges of insulators other than silica lay 0.5 eV too low on silicon, on average, and 0.5 eV too high on germanium. Barriers for holes were 0.7 eV too high on average, and Al₂O₃'s and HfO₂'s on silicon 0.9 to 2.3 eV too high. Nine of the alloy channels weren't compared, SiGe among them. The channel's gap, which the barrier for electrons subtracts, is unchecked, as are the density, the permittivity and the bonds.", "properties": {}}, "caveats": ["The potential feels no long-range field, and it sets where the ions near the interface end up, and so the interface's dipole. Melting eight pairs again in r²SCAN moved their mean barriers by up to 0.7 eV, and the standard errors leave that out.", "A stack has a gap if r²SCAN gives it over 0.3 eV at its one k-point. The others are averaged in, and the mean is unsound if they are the majority.", "By our own rule, a cell is partly crystallised if its cations' strongest Bragg peak is over half a perfect crystal's. Glassy ones have 0.15 to 0.4 of it, and some lie between.", "The hybrid's gaps of these glasses can miss those of real films by about 2 eV either way. Silica's is 9.9 eV against a measured 8.9 (Afanas'ev and Stesmans, 2000)."], "percent_of_stacks_with_a_gap": 100.0, "channel_gap_ev": 0.817, "values": {"electron_barrier_ev": 0.629, "hole_barrier_ev": 3.224, "insulator_gap_ev": 4.671, "density_g_cm3": 3.519, "optical_permittivity": 4.627}, "standard_errors_of_sampling": {"electron_barrier_ev": 0.122, "hole_barrier_ev": 0.117, "insulator_gap_ev": 0.122, "density_g_cm3": 0.059, "optical_permittivity": 0.091}, "standard_deviation_between_stacks_ev": 0.307, "with_the_glass_edges_from": {"r2scan": {"electron_barrier_ev": 0.006, "hole_barrier_ev": 2.566}, "hse06": {"electron_barrier_ev": 0.498, "hole_barrier_ev": 3.226}, "dielectric_dependent_pbe0_at_rest": {"electron_barrier_ev": 0.728, "hole_barrier_ev": 3.399}}, "partly_crystallised_but_counted_with_the_rest": {"stacks": "0 of 10", "cells_of_the_glass": "0 of 6"}, "definitions": "The barrier for holes is the channel's valence edge less the insulator's, and that for electrons is the insulator's conduction edge less the channel's. By our own rule, the glass's valence edge passes over one filled level for every 20 anions, which in oxides usually puts it 0.2 to 0.7 eV under the highest, and with nitrogen can put it further. Its conduction edge passes over up to as many empty levels that are spread over fewer than ten atoms.", "run_times": ["r²SCAN and HSE06 on the channel's crystal in our DFT code (8 atoms): 227 s on 16 vCPUs (AMD EPYC).", "melt, quench and vibrations of the glass with PET-MAD, 6 runs (93 atoms): 1,350 to 1,424 s each on 4 vCPUs (AMD EPYC).", "r²SCAN relaxation of the glass in our DFT code, 6 runs (93 atoms): 85 to 488 s each on 16 vCPUs (AMD EPYC, Intel Xeon).", "levels of the glass in our DFT code, once with HSE06 and twice with dielectric-dependent PBE0, 6 runs (93 atoms): 209 to 400 s each on 16 vCPUs (AMD EPYC, Intel Xeon).", "melt and quench of the insulator on the channel with PET-MAD, 10 runs (228 atoms): 442 to 1,619 s each on 16 vCPUs (AMD EPYC, Intel Xeon).", "r²SCAN relaxation of the stack in our DFT code, 10 runs (228 atoms): 303 to 795 s each on 16 vCPUs (Intel Xeon)."]}